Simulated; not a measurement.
{"formula": "Sr5CaAg2", "space_group": "Immm", "property": "orbital make-up of the electronic states", "method": {"name": "r²SCAN, with Löwdin's projections of the states", "program": "our DFT code", "known_error": "In our tests on 61 crystals, our DFT code and VASP agreed within 0.05 eV on a centre and 1 point on a share nine times in ten, but another choice of orbitals often changes a share by 10 to 60% of itself, and typically moves a centre by 0.1 eV, or by 0.3 for an early metal's d and 0.7 for a metal's p."}, "notes": ["Our DFT code projects the states on free atoms' orbitals, made orthogonal by Löwdin's method, and our own script averages over energy, so counts and shares are approximate.", "A shell's centre is the mean energy of the middle 80% of its filled states, over all its element's atoms, and its marks are the means around their 10% and 90% points. Its count includes its share of the bonds, so a formally empty shell has one too.", "Energies are from the Fermi level, and states are counted down to −12 eV. A shell may have gaps between its marks, so its centre is a mean and needn't be a level. Weight in a distant band can pull a mark far out, and the centre too.", "Densities of states are of both spins, and are converged to about 5%, except beside narrow peaks and in dips. Those at the Fermi level are averaged over about 0.1 eV, so beside a steep edge they take in its tail.", "The rest of the states lies in shells that aren't named, such as most elements' outer s, or in no orbital, as between the atoms. Most metals' empty p shells aren't projected on, so their neighbours' counts and shares take in part of that weight.", "The empty d shells of Sr and Ca are projected on for the shares, and not for the counts.", "The d shells of Sr and Ca are wide enough to take in part of the neighbours' states, so their weight at the Fermi level can be too high."], "values": {"filled_shells": {"Ag 4d": {"electrons_per_atom": 9.9, "centre_eV": -5.15, "lower_mark_eV": -5.2, "upper_mark_eV": -5.1}}, "states_at_the_fermi_level_per_eV_per_atom": 0.76, "mean_states_per_eV_per_atom_in_ranges_from_the_fermi_level": {"−1.5 to 0 eV": 0.61, "−0.3 to 0 eV": 0.66, "0 to 0.3 eV": 0.87, "0 to 1.5 eV": 1.32}, "shares_at_the_fermi_level_percent": {"Sr 4d": 59, "Ca 3d": 10, "Ag 4d": 1, "the rest": 31}, "states_at_the_fermi_level_per_eV_per_atom_of_its_element": {"Sr 4d": 0.72, "Ca 3d": 0.58, "Ag 4d": 0.02}}, "structure": {"cell": {"a": 4.596, "b": 8.48, "c": 17.752}, "sites": [["Sr", "2a", 0, 0, 0], ["Sr", "8l", 0, 0.2431, 0.3441], ["Ca", "2d", 0.5, 0, 0.5], ["Ag", "4i", 0, 0, 0.1932]], "relaxed_in": "r²SCAN", "starting_structure": "a calculated one from the Alexandria database"}, "ground_state": {"method": "r²SCAN", "program": "our DFT code", "energy_above_hull_meV_per_atom": 60, "magnetic_order": "none"}, "notes_on_the_results": {"notes": ["Within 1.5 eV of the Fermi level the density of states, per eV and atom and averaged over about 0.1 eV, is highest (1.96) at +0.80 eV. Within 1.5 eV of the Fermi level it is lowest (0.39) at −0.75 eV."]}, "run_times": {"this_property": ["Our DFT code, r²SCAN single point with density of states, 4 runs (8 atoms, 15×15×15 k-mesh for the density of states, spin-polarised): from 4.1 min (8×8×8 k-mesh) to 13 min (12×12×12 k-mesh) on 16 vCPUs (AMD EPYC), summing to 32 min.", "Of these, the runs added for the analysis of the shells (methods run: r²SCAN) used 4.0 vCPU-hours.", "Of these, the runs added for the analysis of the Fermi level (methods run: r²SCAN) used 4.6 vCPU-hours.", "A calculation may also rest on runs that weren't added for it."]}}